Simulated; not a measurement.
{"formula": "Sc5In2Si", "space_group": "I4/mcm", "property": "Bader charges", "method": {"name": "r²SCAN, with Bader's analysis of the density", "program": "our DFT code", "known_error": "In our tests on over 100 crystals, our DFT code's and VASP's mean charges of an element differed by 0.01 e in the median, and by about 0.3 e at most, in perchlorates, where our DFT code's match a calculation with all the electrons."}, "notes": ["Sites are numbered by element in the order of the structure's list, and are given only where an element's atoms differ by 0.05 e or more.", "A Bader charge is not an oxidation state: in a salt it's usually smaller, and in an alloy it also counts how the atoms share the space.", "Our own script averages the atoms' charges, and gives any maximum of the density on a bond between two like atoms of a non-metal or metalloid to those atoms.", "Electrons between the atoms, as in an electride, count as an atom's unless the density has a maximum there."], "caution": "The crystal's structure or ground state is in some doubt; see the notes after the results.", "structure": {"cell": {"a": 11.277, "c": 5.476}, "sites": [["Sc", "4b", 0, 0.5, 0.25], ["Sc", "16k", 0.0765, 0.2089, 0], ["In", "8h", 0.1639, 0.6639, 0], ["Si", "4a", 0, 0, 0.25]], "relaxed_in": "r²SCAN", "starting_structure": "a calculated one, made by putting other elements into a structure from the Materials Project or the Crystallography Open Database and relaxing it with the learned potential PET-OMat"}, "values": {"mean_charges_e": {"Sc": 1.31, "In": -2.29, "Si": -1.97}, "charges_of_unlike_sites_e": {"Sc1": 0.96, "Sc2": 1.4}, "mean_basin_volumes_Å3": {"Sc": 13.8, "In": 38.6, "Si": 27.8}}, "ground_state": {"method": "r²SCAN", "program": "our DFT code", "energy_above_hull_meV_per_atom": 29, "magnetic_order": "ferromagnetic", "kind_of_order_is_decided_in_this_method": false}, "notes_on_the_results": {"notes": ["The remaining notes are on the crystal's structure and ground state.", "The magnetic order is undecided, since the lowest states are too close to rank with confidence. DFT often gives a metal weak moments that the real one lacks, so this one's may not be real."]}, "run_times": {"this_property": ["Our DFT code, r²SCAN single point with Bader charges (16 atoms, 320 k-points, spin-polarised): 61 s on 16 vCPUs (AMD EPYC)."]}}